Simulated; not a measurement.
{"material": "amorphous La₆₃Si₂₈Hf₉ oxide", "family": "amorphous high-κ oxides", "design": {"base": "La", "second": "Si", "second_percent": 28, "third": "Hf", "third_percent": 9, "fourth": null, "fourth_percent": 0, "nitrogen": 0}, "nominal_atomic_percent": {"Hf": 3.35, "La": 23.46, "O": 62.76, "Si": 10.43}, "method": "The learned potential PET-MAD-S 1.6 cooled 6 melts of about 102 atoms (starting temperature 3800 to 4300 K) at 84 to 94 K/ps, with its pressure corrected to DFT's, to 45% of their starting temperature, and then to 300 K in a few ps. r²SCAN+rVV10 then relaxed each glass's atoms and volume at 0 K. Springs kept the hot anions from pairing. So fast a quench leaves more disorder than a real glass has, and the composition may really crystallise or unmix. VASP then calculated the cells in r²SCAN+rVV10 at one k-point, without spin. A cell counts as relaxed if no force is over 0.15 eV/Å. A learned potential proposes how the ions follow a strain or a field, and directions in which it slides are pinned. That can leave one cell's modulus a fifth too high. The moduli are Voigt's averages, an upper bound. Neighbours are counted within 1.32 times the cation's usual distance to its three nearest anions, and their means are over the cations. The mean bond length averages each kind of bond's median. The formation energy is from the elements' crystals and molecules, whose runs had their own cutoff and k-meshes, with no correction. The electrons' responses are plain r²SCAN's. The spectrum is of independent electrons on a finer mesh, with the empty bands raised by HSE06's shift. Tauc's line is fitted where α is 30,000 to 200,000 per cm, and no gap is given where it ends well below the cells' lowest transitions. The index is at 633 nm, from ε∞ in a finite field, with that spectrum's dispersion.", "check_against_measurements": {"summary": "Against measurements on dense films and bulk glasses of oxides and oxynitrides, this method's mean error, and its root-mean-square error in a change, were: density 1% low and 5% (45 cases); Young's modulus 18% low and 21% (29 cases); index 1% high and 3% (34 cases); dielectric constant κ 3% low and 37% (76 cases); Tauc gap 13% low and 23% (31 cases, and 1 with no value). Over amorphous materials of all sorts, they were 1% high and 2% for 50 bond lengths, and 1% high and 13% for 53 coordination numbers. No formation energy or thermal conductivity was compared.", "properties": {"density": {"bar": "met", "least_change_taken_as_resolved": "12%"}, "Young's modulus": {"bar": "missed, with an error in a change of 21% (23% among films), against a bar of 11% and 64% for predicting no change", "least_change_taken_as_resolved": "26%"}, "refractive index": {"bar": "missed, with an error in a change of 4.1% among films, against a bar of 3.5% and 19% for predicting no change", "least_change_taken_as_resolved": "7%"}, "dielectric constant κ": {"bar": "missed, with an error in a change of 37% (45% among films), against a bar of 15% and 90% for predicting no change", "least_change_taken_as_resolved": "57%"}, "Tauc gap": {"bar": "missed, with an error in a change of 23%, against a bar of 9% and 39% for predicting no change", "least_change_taken_as_resolved": "26%"}, "mean bond length": {"bar": "missed, with an error in a change of 2.7% among films, against a bar of 2% and 22% for predicting no change", "least_change_taken_as_resolved": "4%"}, "mean coordination number": {"bar": "missed, with an error in a change of 13% (15% among films), against a bar of 10% and 69% for predicting no change", "least_change_taken_as_resolved": "17%"}}}, "known_limit": "In the comparison with measurements, five of nine films with much La or Zr had a calculated κ of 1.6 to 1.8 times the measured one, though two of LaLuO₃ had a third too little. So a rise in κ that comes from adding either may not be real.", "density_g_per_cm3": {"mean": 5.632, "standard_error": 0.028, "cells": 6}, "youngs_modulus_gpa": {"mean": 81.59, "standard_error": 3.897, "cells": 6}, "refractive_index": {"mean": 1.918, "standard_error": 0.005, "cells": 4}, "static_dielectric_constant": {"mean": 17.014, "standard_error": 0.537, "cells": 4}, "tauc_gap_ev": {"mean": 5.563, "standard_error": 0.08, "cells": 4}, "mean_coordination": {"mean": 6.096, "standard_error": 0.064, "cells": 6}, "mean_bond_length_angstrom": {"mean": 2.305, "standard_error": 0.005, "cells": 6}, "formation_energy_ev_per_atom": {"mean": -3.577, "standard_error": 0.004, "cells": 6}, "reuss_lower_bound_on_youngs_modulus_gpa": 72.225, "neighbours": {"Hf": {"O": {"number": 5.9, "median_distance_angstrom": 2.077}}, "La": {"O": {"number": 7.056, "median_distance_angstrom": 2.5}}, "O": {"Hf": {"number": 0.307, "median_distance_angstrom": 2.077}, "La": {"number": 2.646, "median_distance_angstrom": 2.5}, "Si": {"number": 0.667, "median_distance_angstrom": 1.632}}, "Si": {"O": {"number": 4.0, "median_distance_angstrom": 1.632}}}, "spectrum": {"note": "Near and below the gap it includes the defect states that so fast a quench leaves.", "photon_energy_ev": [4.6, 5.1, 5.6, 6.1, 6.6, 7.1, 7.6, 8.1, 8.6], "epsilon_2": [0.0, 0.0, 0.048, 0.362, 1.169, 2.595, 3.324, 3.423, 3.633]}, "notes_on_the_results": {"remarks": ["HSE06's highest filled and lowest empty levels at Γ, which may be a defect's, lie 5.44, 5.08, 5.21, 5.21 eV apart in the cells. It puts the six levels on each side of the gap 1.18 eV further apart, on average, than r²SCAN does.", "Tauc's line is fitted to the cells' mean r²SCAN spectrum of independent electrons, raised by that much, where α is 30,000 to 200,000 cm⁻¹. α first reaches 10,000 cm⁻¹ at 5.70 eV and 100,000 cm⁻¹ at 6.40 eV.", "The cells' own indices are 1.932, 1.913, 1.915, 1.913, and those cells' mean density is 5.600 g/cm³."]}, "run_times": ["melt and quench on the learned potential PET-MAD-S 1.6 (with VASP's single points, to correct its pressure), 6 runs (102 atoms): 6,089 to 8,010 s each on 4 vCPUs (AMD EPYC).", "r²SCAN+rVV10 relaxation in VASP, 6 runs (102 atoms): 351 to 4,466 s each on 16 vCPUs (AMD EPYC, Intel Xeon).", "r²SCAN response to a field in VASP, 4 runs (102 atoms): 1,343 to 4,394 s each on 16 vCPUs (AMD EPYC, Intel Xeon).", "r²SCAN+rVV10 force constants in VASP, 4 runs (102 atoms): 823 to 2,048 s each on 16 vCPUs (AMD EPYC, Intel Xeon).", "r²SCAN+rVV10 elastic constants in VASP, 6 runs (102 atoms): 1,214 to 5,939 s each on 16 vCPUs (AMD EPYC, Intel Xeon).", "HSE06 levels in VASP, 4 runs (102 atoms): 316 to 604 s each on 16 vCPUs (AMD EPYC, Intel Xeon).", "r²SCAN optical spectrum in VASP, 4 runs (102 atoms): 1,256 to 1,611 s each on 16 vCPUs (AMD EPYC, Intel Xeon)."]}